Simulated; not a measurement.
{"formula": "YPtZn2Ga", "space_group": "Imm2", "property": "Bader charges", "method": {"name": "r²SCAN, with Bader's analysis of the density", "program": "our DFT code", "known_error": "In our tests on over 100 crystals, our DFT code's and VASP's mean charges of an element differed by 0.01 e in the median, and by about 0.3 e at most, in perchlorates, where our DFT code's match a calculation with all the electrons."}, "notes": ["Sites are numbered by element in the order of the structure's list, and are given only where an element's atoms differ by 0.05 e or more.", "A Bader charge is not an oxidation state: in a salt it's usually smaller, and in an alloy it also counts how the atoms share the space.", "Our own script averages the atoms' charges, and gives any maximum of the density on a bond between two like atoms of a non-metal or metalloid to those atoms.", "Electrons between the atoms, as in an electride, count as an atom's unless the density has a maximum there.", "The values leave out spin–orbit coupling."], "structure": {"cell": {"a": 3.877, "b": 4.076, "c": 11.465}, "sites": [["Y", "2a", 0, 0, 0], ["Pt", "2a", 0, 0, 0.3968], ["Zn", "2a", 0, 0, 0.6141], ["Zn", "2b", 0, 0.5, 0.2555], ["Ga", "2b", 0, 0.5, 0.7502]], "relaxed_in": "r²SCAN", "starting_structure": "a calculated one from the Alexandria database"}, "values": {"mean_charges_e": {"Y": 1.8, "Pt": -1.61, "Zn": -0.15, "Ga": 0.1}, "charges_of_unlike_sites_e": {"Zn1": -0.39, "Zn2": 0.1}, "mean_basin_volumes_Å3": {"Y": 15.7, "Pt": 25.6, "Zn": 16.3, "Ga": 16.8}}, "ground_state": {"method": "r²SCAN", "program": "our DFT code", "energy_above_hull_meV_per_atom": 77, "magnetic_order": "none"}, "run_times": {"this_property": ["Our DFT code, r²SCAN single point with Bader charges (5 atoms, 972 k-points): 23 s on 4 vCPUs (AMD EPYC)."]}}